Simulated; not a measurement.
{"formula": "AgGeH2F8", "space_group": "P-1", "property": "band gap", "method": {"name": "HSE06, without phonons or spin–orbit coupling", "program": "dft", "known_error": "We have no test on such magnets, and in our tests on 44 magnetic insulators of 3d metals HSE06 missed the measured gap by 0.7 eV on average."}, "notes": ["Whether the gap is direct is judged in the zone of the magnetic cell, which is twice as large as the crystal's primitive cell and folds its bands.", "The remaining notes are on the crystal's structure and ground state.", "r²SCAN+rVV10 can choose the wrong magnetic order, or give one to a crystal that really has none."], "caution": "The crystal's structure or ground state is in some doubt; see the notes after the results.", "values": {"band_gap_eV": 3.09, "gap_type": "indirect", "least_direct_gap_eV": 3.21, "sizes_of_the_largest_moments_within_atomic_spheres_μB": {"Ag": 0.64}}, "structure": {"cell": {"a": 4.602, "b": 4.772, "c": 6.558, "alpha": 101.03, "beta": 91.57, "gamma": 102.44}, "sites": [["Ag", "1a", 0, 0, 0], ["Ge", "1b", 0, 0, 0.5], ["H", "2i", 0.2709, 0.5369, 0.8261], ["F", "2i", 0.2112, 0.1581, 0.2943], ["F", "2i", 0.2303, 0.7581, 0.501], ["F", "2i", 0.2429, 0.2591, 0.7141], ["F", "2i", 0.3019, 0.707, 0.9473]], "relaxed_in": "r²SCAN+rVV10", "starting_structure": "a calculated one from the Alexandria database"}, "ground_state": {"method": "r²SCAN+rVV10", "program": "dft", "energy_above_hull_meV_per_atom": 60, "band_gap_eV": 1.31, "magnetic_order": "antiferromagnetic", "kind_of_order_is_decided_in_this_method": false}, "notes_on_the_results": {"notes": ["The remaining notes are on the crystal's structure and ground state.", "The magnetic order is undecided, since the lowest states are too close to rank with confidence.", "The gap depends on the order: in r²SCAN+rVV10 and on the same k-points, another state, with a net moment of 1.0 μB per formula unit, has a gap that is 0.10 eV narrower."]}, "run_times": {"this_property": ["HSE06 single point with band energies (24 atoms, 30 k-points, bands at 6 k-points, spin-polarised): 70 s on 16 vCPUs (Intel Xeon)."]}}